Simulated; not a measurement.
{"formula": "Y2MgZn", "space_group": "P4/mmm", "property": "orbital make-up of the electronic states", "method": {"name": "r²SCAN, with Löwdin's projections of the states", "program": "our DFT code", "known_error": "In our tests on 61 crystals, our DFT code and VASP agreed within 0.05 eV on a centre and 1 point on a share nine times in ten, but another choice of orbitals often changes a share by 10 to 60% of itself, and typically moves a centre by 0.1 eV, or by 0.3 for an early metal's d and 0.7 for a metal's p."}, "notes": ["Our DFT code projects the states on free atoms' orbitals, made orthogonal by Löwdin's method, and our own script averages over energy, so counts and shares are approximate.", "A shell's centre is the mean energy of the middle 80% of its filled states, over all its element's atoms, and its marks are the means around their 10% and 90% points. Its count includes its share of the bonds, so a formally empty shell has one too.", "In our tests against measurement (in arXiv:1505.05245 and arXiv:2007.11150), r²SCAN put the d states of Zn and Cd 1.6 to 3.2 eV too high.", "Energies are from the Fermi level, and states are counted down to −17 eV. A shell may have gaps between its marks, so its centre is a mean and needn't be a level. Weight in a distant band can pull a mark far out, and the centre too.", "Densities of states are of both spins, and are converged to about 5%, except beside narrow peaks and in dips. Those at the Fermi level are averaged over about 0.1 eV, so beside a steep edge they take in its tail.", "The rest of the states lies in shells that aren't named, such as most elements' outer s, or in no orbital, as between the atoms. Most metals' empty p shells aren't projected on, so their neighbours' counts and shares take in part of that weight.", "The d shell of Y is wide enough to take in part of the neighbours' states, so its weight in the filled states and at the Fermi level can be too high."], "caution": "The crystal's structure or ground state is in some doubt; see the notes after the results.", "structure": {"cell": {"a": 3.616, "c": 7.698}, "sites": [["Y", "2g", 0, 0, 0.2761], ["Mg", "1c", 0.5, 0.5, 0], ["Zn", "1d", 0.5, 0.5, 0.5]], "relaxed_in": "r²SCAN", "starting_structure": "a calculated one from the Alexandria database"}, "values": {"filled_shells": {"Y 4d": {"electrons_per_atom": 2.5, "centre_eV": -1.38, "lower_mark_eV": -3.8, "upper_mark_eV": -0.2}, "Zn 3d": {"electrons_per_atom": 9.9, "centre_eV": -7.14, "lower_mark_eV": -7.2, "upper_mark_eV": -7.1}}, "states_at_the_fermi_level_per_eV_per_atom": 1.0, "mean_states_per_eV_per_atom_in_ranges_from_the_fermi_level": {"−1.5 to 0 eV": 0.75, "−0.3 to 0 eV": 0.93, "0 to 0.3 eV": 0.81, "0 to 1.5 eV": 0.78}, "shares_at_the_fermi_level_percent": {"Y 4d": 77, "Zn 3d": 1, "the rest": 22}, "states_at_the_fermi_level_per_eV_per_atom_of_its_element": {"Y 4d": 1.54, "Zn 3d": 0.027}}, "ground_state": {"method": "r²SCAN", "program": "our DFT code", "energy_above_hull_meV_per_atom": 5, "magnetic_order": "ferromagnetic", "kind_of_order_is_decided_in_this_method": false}, "notes_on_the_results": {"notes": ["Within 1.5 eV of the Fermi level the density of states, per eV and atom and averaged over about 0.1 eV, is highest (1.14) at +1.20 eV. Within 1.5 eV of the Fermi level it is lowest (0.46) at +0.75 eV.", "The remaining notes are on the crystal's structure and ground state.", "The magnetic order is undecided, since a rougher run with opposed spins, which are slight within the atomic spheres, ended near or below parallel spins and wasn't followed up. DFT often gives a metal weak moments that the real one lacks, so this one's may not be real."]}, "run_times": {"this_property": ["Our DFT code, r²SCAN single point with density of states, 2 runs (4 atoms, 2,916-point k-mesh for the density of states, spin-polarised): 21 s (500 k-points) and 33 s (1,575 k-points) on 16 vCPUs (AMD EPYC)."]}}